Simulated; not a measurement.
{"formula": "Ti", "space_group": "P6_3/mmc", "property": "relaxed structure and ground state", "method": {"name": "BEEF-vdW", "program": "VASP 6.6.1", "in_general": "The crystal is relaxed with density functional theory in VASP, a plane-wave PAW code, using BEEF-vdW, a nonlocal van der Waals functional that was trained on molecules, solids and surfaces, with spin. DFT starts from a learned potential's guess (PET-MAD or PET-OMat) where that lies near the starting structure, and from the starting structure too where the guess goes far. A few collinear magnetic orders are tried wherever a moment survives, and the relaxation keeps the starting symmetry unless such an order lowers it. All this is at 0 K, for perfectly ordered crystals, without zero-point energy, spin–orbit coupling or a Hubbard U. VASP gives the energies, forces and stresses, and our own optimiser moves the atoms and the cell, with the stress corrected for the finite cutoff."}, "structure": {"cell": {"a": 2.934, "c": 4.648}, "sites": [["Ti", "2c", "1/3", "2/3", 0.25]], "relaxed_in": "BEEF-vdW", "starting_structure": "a measured one from the Crystallography Open Database", "before_relaxation": {"space_group": "P6_3/mmc", "cell": {"a": 2.95, "c": 4.686}, "sites": [["Ti", "2c", "1/3", "2/3", 0.25]]}}, "values": {"volume_Å3_per_atom": 17.33, "density_g_per_cm3": 4.59, "formation_energy_eV_per_atom": 0.0, "band_gap_eV": 0.0, "magnetic_order": "none"}, "measured": ["Measured at an unlisted temperature: a = 2.950 Å and c = 4.686 Å (Acta Geologica Sinica 87, 1275, 2013; COD 9017383). The relaxed volume is 1.9% smaller."], "notes_on_the_results": {"notes": ["Relaxed Ti: space group P6_3/mmc, 2 atoms in the primitive cell, 17.33 Å³ per atom, 4.59 g/cm³", "Neighbours: Ti has 12 Ti (6 at 2.88 and 6 at 2.93 Å) [anticuboctahedron].", "Formation energy: 0.000 eV per atom, from hcp Ti (space group P6_3/mmc).", "Magnetism: no moments. No lower state came from starting with parallel or opposed spins.", "Band gap (BEEF-vdW): none, so it is a metal. The density of states at the Fermi level, averaged over about 0.1 eV, is 0.97 per eV per atom."]}, "run_times": {"this_calculation": ["VASP, BEEF-vdW single point, 7 runs (light settings): from 18 s (2 atoms, 1,352 k-points) to 1.7 min (4 atoms, 784 k-points, spin-polarised) on 16 vCPUs, summing to 5.2 min.", "The learned potential PET-OMat, finite-difference Hessian to precondition DFT's relaxation, 2 runs (2 atoms): 8 to 11 s each on 4 vCPUs (Intel Xeon).", "VASP, BEEF-vdW relaxation, 2 runs (2 atoms): 91 s (1,764 k-points, 4 steps) and 95 s (3,888 k-points, 3 steps) on 16 vCPUs (AMD EPYC).", "VASP, BEEF-vdW single point with band energies (2 atoms, 1,521 k-points, bands at 259 k-points): 49 s on 16 vCPUs (AMD EPYC).", "Together these used 2.4 vCPU-hours."]}}